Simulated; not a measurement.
{"formula": "C12H8MnN2O4", "space_group": "C2/c", "property": "magnetic ground state among collinear orders", "method": {"name": "r²SCAN+rVV10", "program": "dft", "known_error": "On insulators without a U in our tests, it told rightly whether a magnet has a net moment or is an antiferromagnet in 124 of 135, missed measured ordered moments by 0.4 μB on average, and gave an order to 9 of 22 that really have none. Its competing phases and elements may have used one too. Put on one zero, their energies agreed within 0.13 meV per atom in nine of ten, but about one magnetic run in fifty ended in another state."}, "notes": ["The moments are spins alone, and a site's is that within a sphere whose radius is about 0.4 of its atom's shortest bond.", "Without a U, the gap in r²SCAN+rVV10 of a compound with moments on an open d shell can be several times too narrow."], "caution": "Some of these results are doubtful; see the notes after them.", "values": {"magnetic_order": "antiferromagnetic", "kind_of_order_is_decided_in_this_method": true, "net_moment_μB_per_formula_unit": 0.0, "site_moments_μB": {"Mn": [4.17, -4.17]}, "list_of_orders": [{"order": "the ground state's order (spins opposed in all of the Mn–Mn pairs at 4.84 Å and all at 7.28 Å)", "energy_meV_per_magnetic_atom": -3.2}, {"order": "spins opposed in all of the Mn–Mn pairs at 4.84 Å and half at 7.28 Å", "energy_meV_per_magnetic_atom": -3.2}, {"order": "spins opposed in all of the Mn–Mn pairs at 4.84 Å and none at 7.28 Å", "energy_meV_per_magnetic_atom": -3.1}, {"order": "spins opposed in half of the Mn–Mn pairs at 4.84 Å and none at 7.28 Å", "energy_meV_per_magnetic_atom": -1.6}, {"order": "parallel spins", "energy_meV_per_magnetic_atom": 0}]}, "structure": {"cell": {"a": 15.105, "b": 8.691, "c": 8.784, "beta": 115.67}, "sites": [["N", "8f", 0.0934, 0.2261, 0.1619], ["H", "8f", 0.0167, 0.1784, 0.5729], ["H", "8f", 0.0914, 0.0392, 0.8253], ["H", "8f", 0.2123, 0.2617, 0.3883], ["H", "8f", 0.2286, 0.4857, 0.9783], ["Mn", "4e", 0, 0.3836, 0.25], ["C", "8f", 0.0607, 0.1643, 0.0073], ["C", "8f", 0.1217, 0.0875, 0.9514], ["C", "8f", 0.1391, 0.3864, 0.6531], ["C", "8f", 0.1891, 0.2103, 0.2653], ["C", "8f", 0.2205, 0.0725, 0.0592], ["C", "8f", 0.2447, 0.3669, 0.7784], ["O", "8f", 0.0803, 0.4358, 0.7074], ["O", "8f", 0.1173, 0.3488, 0.5019]], "relaxed_in": "r²SCAN+rVV10", "starting_structure": "a measured one from the Crystallography Open Database"}, "ground_state": {"method": "r²SCAN+rVV10", "program": "dft", "energy_above_hull_meV_per_atom": 212}, "notes_on_the_results": {"notes": ["By their coarse meshes of k-points, the list's energies can be several meV off.", "Its volume ends 7% smaller and its cell's b ends 7% shorter than in the measured structure from which it began.", "Spins are opposed in all of the Mn–Mn pairs at 4.84 Å. The spins form alternating (001) layers, 4.0 Å apart.", "This is the lowest state found from 14 collinear starts. The list's distances and energies, per Mn, are from rougher runs with fewer k-points, on the structure relaxed from parallel spins. With the full k-points, and relaxed only where that promised a gain, this state lies 3.2 meV per Mn below parallel spins. Relaxing this order promised next to no gain, so its structure is the one to which the parallel start relaxed. The list leaves out further states, from −1.5 up."]}}